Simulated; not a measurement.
{"formula": "K2Ag2ZrSe4", "space_group": "C222", "property": "band gap under pressure", "method": {"name": "r²SCAN+rVV10, from cells of slightly less and more volume with the shape and atoms relaxed, at 0 K", "program": "dft", "known_error": "In our tests of r²SCAN on nine mostly stiff crystals without moments, the gap's dE/d ln V was on average 1.0 eV from the measured one and its dE/dP 7 meV per GPa, though a soft crystal's error per GPa can be many times that."}, "notes": ["The remaining notes are on the crystal's structure and ground state.", "r²SCAN+rVV10 puts Cu's and Ag's filled d levels too high, so such a compound's gap is typically 0.6 to 1.1 eV too narrow, and can close."], "caution": "Some of these results are doubtful; see the notes after them.", "values": {"gap_slope_with_pressure_meV_per_GPa": 21.6, "gap_slope_with_log_volume_eV": -0.57, "least_direct_gap_slope_with_log_volume_eV": 1.89, "hydrostatic_bulk_modulus_GPa": 26.6}, "structure": {"cell": {"a": 6.131, "b": 13.587, "c": 6.113}, "sites": [["K", "4k", 0.25, 0.25, 0.2605], ["Ag", "2a", 0, 0, 0], ["Ag", "2c", 0.5, 0, 0.5], ["Zr", "2b", 0, 0.5, 0], ["Se", "8l", 0.235, 0.3864, 0.7652]], "relaxed_in": "r²SCAN+rVV10", "starting_structure": "a calculated one from the Open Quantum Materials Database"}, "ground_state": {"method": "r²SCAN+rVV10", "program": "dft", "energy_above_hull_meV_per_atom": 27, "band_gap_eV": 1.93, "magnetic_order": "none"}, "notes_on_the_results": {"notes": ["With 2% less and more volume (steps of 0.02 in ln V), and the shape and atoms relaxed, the pressure changes by +0.56 and −0.51 GPa, which is a bulk modulus of 26.6 GPa. Each 1% of volume changes a by 0.30%, b by 0.40% and c by 0.30%.", "The r²SCAN+rVV10 gap changes by +11 meV when squeezed and by −12 meV when stretched, so dE/d ln V is −0.57 eV and dE/dP is 21.6 meV per GPa.", "The least direct gap changes by −39 meV when squeezed and by +36 meV when stretched, so its dE/d ln V is 1.89 eV and its dE/dP is −71.2 meV per GPa.", "A slope of under 1 eV in the volume is within the method's error, so even its sign is unsure."]}, "run_times": {"this_property": ["r²SCAN+rVV10 relaxation in a fixed cell, 6 runs (9 atoms, 144 k-points): from 5 s (1 step) to 29 s (3 steps) on 16 vCPUs, summing to 72 s.", "r²SCAN+rVV10 single point with band energies, 3 runs (9 atoms, 36 k-points): from 12 s (bands at 36 k-points) to 12 s (bands at 35 k-points) on 4 vCPUs (AMD EPYC), summing to 36 s.", "Together these used 22 vCPU-minutes."]}}